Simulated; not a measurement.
{"formula": "Cs4CdU3O12", "space_group": "Im-3m", "property": "orbital make-up of the electronic states", "method": {"name": "r²SCAN, with Löwdin's projections of the states", "program": "our DFT code", "known_error": "In our tests on 61 crystals, our DFT code and VASP agreed within 0.05 eV on a centre and 1 point on a share nine times in ten, but another choice of orbitals often changes a share by 10 to 60% of itself, and typically moves a centre by 0.1 eV, or by 0.3 for an early metal's d and 0.7 for a metal's p."}, "notes": ["Our DFT code projects the states on free atoms' orbitals, made orthogonal by Löwdin's method, and our own script averages over energy, so counts and shares are approximate.", "A shell's centre is the mean energy of the middle 80% of its filled states, over all its element's atoms, and its marks are the means around their 10% and 90% points. Its count includes its share of the bonds, so a formally empty shell has one too.", "What a shell has below the lowest energy that is counted, as in the 2s bands of N, O and F, is left out, so its count can be short.", "In our tests against measurement (in arXiv:1505.05245 and arXiv:2007.11150), r²SCAN put the d states of Zn and Cd 1.6 to 3.2 eV too high.", "Energies are from the valence-band top, and states are counted down to −12 eV, or −17 for Cs 5p and Cd 4d. A shell may have gaps between its marks, so its centre is a mean and needn't be a level. Weight in a distant band can pull a mark far out, and the centre too.", "In reality the 5f states of U are much changed by spin–orbit coupling and by correlation, which are left out, so their figures are only a rough guide.", "The shares of the highest filled and the lowest empty state are means over any states that are degenerate with them. Those within 0.3 eV can differ, since a flatter band nearby can outweigh that state.", "The rest of the states lies in shells that aren't named, such as most elements' outer s, or in no orbital, as between the atoms. Most metals' empty p shells aren't projected on, so their neighbours' counts and shares take in part of that weight.", "The empty d shell of Cs isn't projected on, so the other atoms' shares take in part of that weight.", "The d shell of U is wide enough to take in part of the neighbours' states, so its weight in the filled states can be too high.", "These states are calculated without spin–orbit coupling, which would split Cs 5p.", "The remaining notes are on the crystal's structure and ground state.", "Where empty 5f levels set the gap, that in r²SCAN can be far narrower than a hybrid functional's, and we haven't tested it against measurement.", "With spin–orbit coupling a gap in r²SCAN is usually too narrow, so it needn't be nearer the real one than the gap without."], "structure": {"cell": {"a": 8.788}, "sites": [["Cs", "8c", 0.25, 0.25, 0.25], ["Cd", "2a", 0, 0, 0], ["U", "6b", 0, 0.5, 0.5], ["O", "12d", 0.25, 0, 0.5], ["O", "12e", 0.2776, 0, 0]], "relaxed_in": "r²SCAN", "starting_structure": "a calculated one from the Alexandria database"}, "values": {"filled_shells": {"Cs 5p": {"electrons_per_atom": 5.9, "centre_eV": -6.07, "lower_mark_eV": -6.5, "upper_mark_eV": -3.7}, "Cd 4d": {"electrons_per_atom": 10.0, "centre_eV": -7.2, "lower_mark_eV": -7.3, "upper_mark_eV": -6.6}, "U 6d": {"electrons_per_atom": 1.7, "centre_eV": -3.04, "lower_mark_eV": -6.2, "upper_mark_eV": -1.7}, "U 5f": {"electrons_per_atom": 2.5, "centre_eV": -1.77, "lower_mark_eV": -2.7, "upper_mark_eV": -0.7}, "O 2p": {"electrons_per_atom": 4.7, "centre_eV": -1.84, "lower_mark_eV": -3.7, "upper_mark_eV": -0.4}}, "shares_within_0.3_eV_of_the_valence_band_top_percent": {"O 2p": 84, "U 5f": 6, "the rest": 9}, "shares_within_0.3_eV_of_the_conduction_band_bottom_percent": {"U 5f": 98, "O 2p": 1, "the rest": 1}, "shares_of_the_highest_filled_state_percent": {"O 2p": 79, "U 5f": 11, "Cd 4d": 1, "the rest": 9}, "shares_of_the_lowest_empty_state_percent": {"U 5f": 100}}, "ground_state": {"method": "r²SCAN", "program": "our DFT code", "energy_above_hull_meV_per_atom": 30, "magnetic_order": "none"}, "notes_on_the_results": {"notes": ["The highest energy at which Cs 5p holds most of the states is −5.72 eV, and the next band begins 1.15 eV above that."]}, "run_times": {"this_property": ["Our DFT code, r²SCAN single point with density of states (20 atoms, 4×4×4 k-mesh, 9×9×9 k-mesh for the density of states): 24 s on 16 vCPUs (Intel Xeon)."]}}